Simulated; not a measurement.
{"film": "amorphous In–Ga–Zn oxide (In:Ga:Zn = 1:1:4)", "defect": "one added H", "method": "Plane-wave PAW DFT in VASP 6.6.1, with the potentials In_d, Ga_d_GW, Zn, O and H, at 450 eV, in a periodic amorphous cell of about 72 metal atoms, made self-consistent at the one k-point (¼, ¼, ¼). Each run begins with a rough one in PBEsol, which in a charged cell gives a BRMIX warning, as it starts from neutral atoms. Every run is a single point at a structure that r²SCAN relaxed in our DFT code, in a cell that a learned potential had quenched. A defect's structure is a minimum from a search about one site. It needn't be the lowest there, nor its charge the stable one. The cell has one defect for about 100 O, and a uniform background cancels any charge. Its O are matched to the perfect film's by the least movement, which also names any vacant site, and a distance from the defect is from the nearest of that site and its H. The O K edge is the absorption of X-rays by one O's 1s electron, in the dipole approximation, as the mean of three polarisations. The cell is made self-consistent, without spin, with a whole 1s electron or half of one taken from that O and from the cell, in the meta-GGA r²SCAN or LAK. With that density held, the empty levels are found at four special k-points. A line's energy is its level, plus the cost in total energy of the whole hole in the same functional, plus one constant for each method, which puts crystalline ZnO's highest peak at 537.6 eV, the median of seven published spectra, which span 1.1 eV. Lines are Gaussians, 1 eV wide at half height, and there are no vibrations or excitations of a second electron. Everything is for 528 to 548 eV. The edge is where the cross-section first reaches 0.25 Mb, the mean energy is weighted by it, and a peak is a maximum that stands out by 3% of the highest. An initial-state shift is the depth of r²SCAN's 1s level with no hole, less the mean in the perfect cell. For that, the levels of the half of the atoms that lie furthest from the defect are aligned with the perfect cell's. The O is the hydroxyl's, or at a vacancy the one within 4 Å whose level the vacancy changes most, up or down. It's compared with the O at the same site of the perfect film. A film's spectrum would be the mean over all its O. The initial-state shifts aren't corrected for the charged defect's periodic images or background. In, Ga and Zn count as bonded to O within 2.65, 2.35 and 2.5 Å, and to H within 2.45, 2.2 and 2.25, and H to O within 1.3.", "film's_making": "The film is modelled by 6 cubic, periodic and stoichiometric cells of 156 atoms, with no surface and no hydrogen of their own. A learned potential cooled each from a melt, at 10 K/ps from 1,900 to 700 K, at no pressure. 2 more of this film's cells were dropped for beginning to crystallise. r²SCAN relaxed the cells to zero pressure, though a cube keeps a shear stress of about 1 GPa, and aged them: it put a vacancy (neutral, and +2) or a proton at each O, or a hydride beside each metal atom, relaxed, undid that and relaxed again, and kept any form that was over 0.04 eV lower with no O–O or metal–metal bond. A wider search can still find lower ones. A sputtered or ALD film isn't made so, and its structure may differ.", "known_errors": "At three sites in r²SCAN with a whole hole, a 3×3×3 mesh in place of the four k-points changed the cross-section by 1% on average, and moved the edge and peaks by at most 0.1 eV, though a faint peak can come or go. No larger cell was tried, and no second code has repeated a spectrum.", "lab_check": "Six measured peaks of crystalline β-Ga₂O₃, In₂O₃ and Mg(OH)₂ were compared with our nearest ones. On the scale that we had fixed beforehand, from the highest peaks of ZnO and MgO, r²SCAN's with a whole hole were 1.0 eV off on average, or 30% of the peaks' spacing, which misses our bar of 15%. That matched different peaks of MgO, so after seeing the spectra we set the scale here on ZnO alone. On it the miss is 0.5 eV (15%) with a whole hole in either functional, which is no fresh test. Half a hole does as well on the oxides, but gives no separate first peak in the hydroxide. The heights weren't checked, and we found no measured spectrum of a film like these or of a defect.", "series": "O K edges: added H atoms in amorphous In–Ga–Zn oxide (In:Ga:Zn = 1:1:4)", "cell": {"name": "cell 3, site 128", "atoms_with_no_defect": "In12 Ga12 Zn48 O84", "side_Å": 12.46, "film's_density_g/cm³": 5.7}, "charge": "+1", "hydrogen_is": "a hydroxyl", "atoms_within_4_Å_of_the_defect_or_described_below,_by_their_numbers_in_this_cell,_xyz_in_Å": "H 156: 0.00 0.00 0.00; O 101: 0.50 0.73 0.43; O 102: -1.43 -0.58 -0.74; Zn 28: -1.57 1.32 -1.03; Ga 23: -1.96 -1.22 0.92; Zn 34: 0.41 0.70 2.41; In 9: 2.38 0.85 -0.42; Zn 62: 1.76 -1.90 -1.27; O 126: -1.21 -0.60 2.57; O 107: 0.95 -2.39 1.49; O 118: 2.01 -0.27 -2.19; O 144: -0.15 1.96 -2.37; Zn 44: -1.18 -1.74 -2.34; O 128: 0.20 -2.85 -1.50; O 155: -2.50 2.23 0.64; O 83: 0.10 2.59 2.61; O 78: 3.46 0.20 1.32; O 110: -1.95 -3.08 0.72; Zn 37: 0.60 3.48 -1.36; O 150: 2.46 2.83 -0.77; In 11: 0.90 0.69 -3.70; O 135: -3.68 -0.65 1.05; O 99: 1.57 -0.31 3.55; In 0: 0.11 -3.96 0.39", "about_this_form": ["The film doesn't go back once this defect is undone, so its changes include a lasting rearrangement."], "O": "atom 101", "is": "a hydroxyl's O", "neighbours_(and_how_many_O_each_metal_has)": "Zn at 1.98 Å (4 O), In at 2.06 Å (5 O); H at 0.985 Å", "from_the_defect_Å": 0.99, "in_the_perfect_film": "Zn at 1.96 Å (4 O), In at 2.06 Å (5 O), Zn at 2.07 Å (5 O), Zn at 2.24 Å (5 O)", "moved_from_there_Å": 0.39, "initial-state_shift_in_r²SCAN_eV": 0.49, "of_which_the_change_from_the_perfect_film_eV": 0.7, "absorption_in_the_perfect_film": {"cross-section_in_Mb_at_every_0.5_eV_from_528_eV": {"r²SCAN, whole hole": "0.00 0.00 0.00 0.00 0.02 0.07 0.17 0.30 0.46 0.56 0.66 0.91 1.08 0.96 0.75 0.70 0.70 0.70 0.70 0.62 0.58 0.63 0.68 0.70 0.69 0.66 0.53 0.43 0.42 0.38 0.35 0.34 0.33 0.32 0.32 0.32 0.30 0.30 0.32 0.34 0.36", "r²SCAN, half a hole": "0.00 0.00 0.00 0.01 0.04 0.10 0.19 0.35 0.51 0.59 0.74 0.97 1.01 0.90 0.88 0.92 0.87 0.82 0.76 0.69 0.72 0.81 0.88 0.89 0.90 0.80 0.66 0.59 0.52 0.46 0.43 0.42 0.39 0.39 0.39 0.36 0.35 0.36 0.38 0.40 0.41", "LAK, whole hole": "0.00 0.00 0.00 0.00 0.02 0.08 0.18 0.31 0.46 0.56 0.70 0.95 1.06 0.90 0.71 0.67 0.65 0.68 0.68 0.59 0.55 0.60 0.66 0.67 0.67 0.63 0.50 0.42 0.41 0.38 0.34 0.33 0.32 0.31 0.31 0.30 0.29 0.30 0.31 0.33 0.35"}, "peaks_in_eV_(and_Mb)": {"r²SCAN, whole hole": "534.0 (1.08), 539.4 (0.70)", "r²SCAN, half a hole": "533.8 (1.03), 535.5 (0.92), 539.8 (0.91)", "LAK, whole hole": "533.9 (1.06), 536.7 (0.69), 539.4 (0.67)"}, "edge_eV": {"r²SCAN, whole hole": 531.33, "r²SCAN, half a hole": 531.22, "LAK, whole hole": 531.3}, "mean_energy_eV": {"r²SCAN, whole hole": 538.26, "r²SCAN, half a hole": 538.43, "LAK, whole hole": 538.2}}, "absorption_with_the_defect": {"cross-section_in_Mb_at_every_0.5_eV_from_528_eV": {"r²SCAN, whole hole": "0.00 0.00 0.00 0.00 0.00 0.00 0.00 0.01 0.06 0.15 0.29 0.41 0.45 0.55 0.77 0.90 0.79 0.61 0.57 0.72 0.98 1.14 1.15 1.22 1.22 1.05 0.80 0.66 0.62 0.54 0.42 0.34 0.30 0.32 0.33 0.28 0.25 0.30 0.35 0.35 0.35", "r²SCAN, half a hole": "0.00 0.00 0.00 0.00 0.00 0.00 0.01 0.03 0.08 0.16 0.32 0.45 0.48 0.56 0.69 0.68 0.57 0.50 0.52 0.61 0.75 0.82 0.89 1.11 1.38 1.46 1.32 1.17 1.03 0.87 0.66 0.50 0.45 0.46 0.39 0.33 0.36 0.42 0.43 0.42 0.40", "LAK, whole hole": "0.00 0.00 0.00 0.00 0.00 0.00 0.00 0.01 0.06 0.14 0.27 0.38 0.45 0.56 0.78 0.92 0.83 0.64 0.57 0.69 0.95 1.14 1.12 1.13 1.14 1.03 0.82 0.66 0.61 0.53 0.43 0.35 0.31 0.32 0.34 0.29 0.25 0.28 0.34 0.34 0.34"}, "peaks_in_eV_(and_Mb)": {"r²SCAN, whole hole": "535.5 (0.90), 539.7 (1.24)", "r²SCAN, half a hole": "535.2 (0.71), 540.4 (1.46)", "LAK, whole hole": "535.5 (0.92), 539.8 (1.15)"}, "edge_eV": {"r²SCAN, whole hole": 532.86, "r²SCAN, half a hole": 532.8, "LAK, whole hole": 532.94}, "mean_energy_eV": {"r²SCAN, whole hole": 539.42, "r²SCAN, half a hole": 540.06, "LAK, whole hole": 539.42}}, "change_from_the_perfect_film_eV": {"edge": {"r²SCAN, whole hole": 1.53, "r²SCAN, half a hole": 1.58, "LAK, whole hole": 1.64}, "mean energy": {"r²SCAN, whole hole": 1.16, "r²SCAN, half a hole": 1.62, "LAK, whole hole": 1.21}}, "run_times": ["r²SCAN ground state, with core levels and field gradients, in VASP, 2 runs (156 to 157 atoms): 383 to 456 s each on 16 vCPUs (AMD EPYC).", "r²SCAN single point with a core hole, and its absorption at that density, in VASP, 2 runs (156 to 157 atoms): 1,470 to 1,813 s each on 16 vCPUs (Intel Xeon).", "r²SCAN single point with half a core hole, and its absorption at that density, in VASP, 2 runs (156 to 157 atoms): 1,307 to 1,788 s each on 16 vCPUs (AMD EPYC).", "LAK single point with a core hole, and its absorption at that density, in VASP, 2 runs (156 to 157 atoms): 1,669 to 1,952 s each on 16 vCPUs (AMD EPYC, Intel Xeon).", "LAK ground state, with core levels and field gradients, in VASP, 2 runs (156 to 157 atoms): 704 to 847 s each on 16 vCPUs (AMD EPYC)."]}